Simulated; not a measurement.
{"material": "amorphous Si₇₅H₂₅ at 1.947 g/cm³", "family": "covalent amorphous films", "design": {"base": "Si", "second": "H", "second_percent": 25, "third": null, "third_percent": 0, "fourth": null, "fourth_percent": 0, "packing": 88}, "nominal_atomic_percent": {"H": 25.0, "Si": 75.0}, "method": "One cell of this glass, which learned potentials quenched from the melt and DFT then relaxed. One cell's values scatter about the glass's. Springs hindered gas molecules from forming while it was hot, and where there is Si they also hinder any O from bonding to C or H. The density is an input. So fast a quench leaves far more dangling bonds than a real film has, and the composition may really crystallise or unmix. VASP then calculated the cells in r²SCAN+rVV10 at one k-point, without spin. A cell counts as relaxed if no force is over 0.15 eV/Å. A learned potential proposes how the ions follow a strain or a field, and directions in which it slides are pinned. That can leave one cell's modulus a fifth too high. The moduli are Voigt's averages, an upper bound. Neighbours are counted within 0.4 Å of the sum of their covalent radii but not across four-membered rings, and their means are over the atoms other than hydrogen. The mean bond length averages each kind of bond's median, and leaves out bonds to hydrogen. The formation energy is from the elements' crystals and molecules, whose runs had their own cutoff and k-meshes, with no correction. The electrons' responses are plain r²SCAN's. The spectrum is of independent electrons on a finer mesh, with the empty bands raised by HSE06's shift. The index is at 633 nm, from ε∞ in a finite field, with that spectrum's dispersion. A defect's absorption can pull a cell's index below √ε∞.", "check_against_measurements": {"summary": "Against measurements on deposited films, at their measured densities, this method's mean error, and its root-mean-square error in a change, were: Young's modulus 15% high and 31% (9 cases, and 4 with no value); index 31% high and 76% (10 cases, and 7 with no value); dielectric constant κ 4% low and 23% (13 cases, and 1 with no value). Over amorphous materials of all sorts, they were 1% high and 2% for 50 bond lengths, and 1% high and 13% for 53 coordination numbers. The index did no better than predicting no change. No formation energy or thermal conductivity was compared.", "properties": {"Young's modulus": {"bar": "missed, with an error in a change of 31%, against a bar of 22% and 143% for predicting no change", "least_change_taken_as_resolved": "37%"}, "dielectric constant κ": {"bar": "missed, with an error in a change of 23%, against a bar of 15% and 40% for predicting no change", "least_change_taken_as_resolved": "27%"}, "mean bond length": {"bar": "missed, with an error in a change of 2.7% among films, against a bar of 2% and 22% for predicting no change", "least_change_taken_as_resolved": "4%"}, "mean coordination number": {"bar": "missed, with an error in a change of 13% (15% among films), against a bar of 10% and 69% for predicting no change", "least_change_taken_as_resolved": "17%"}}, "failed": {"refractive index": "an error in a change of 76%, against a bar of 3.5% and 18% for predicting no change"}}, "caution": "Some of these results are doubtful; see the notes after them.", "atoms_in_the_cell": {"H": 30, "Si": 90}, "density_g_per_cm3": 1.947, "youngs_modulus_gpa": 71.816, "mean_coordination": 4.011, "mean_bond_length_angstrom": 2.367, "formation_energy_ev_per_atom": 0.194, "pressure_gpa": -0.76, "bulk_modulus_gpa": 44.321, "shear_modulus_gpa": 29.195, "failures": [], "structure_from_the_learned_potential": {"cubic_cell_side_angstrom": 12.969, "positions_angstrom": {"H": [[3.806, 1.715, 8.379], [7.289, 7.205, 8.87], [8.251, 0.957, 9.634], [9.842, 5.555, 9.7], [1.344, 0.544, 9.606], [4.355, 3.24, 11.111], [4.476, 5.27, 10.078], [5.362, 12.854, 8.602], [7.694, 10.676, 6.809], [2.69, 7.004, 8.358], [11.512, 8.278, 8.438], [6.662, 10.617, 8.286], [8.566, 11.83, 8.612], [7.251, 8.351, 5.685], [11.367, 2.303, 9.245], [4.712, 7.012, 7.362], [2.304, 5.024, 7.166], [0.205, 6.91, 8.161], [0.617, 1.702, 7.176], [6.141, 4.683, 7.33], [0.773, 5.055, 9.645], [9.894, 11.355, 6.556], [9.742, 6.752, 7.606], [8.185, 2.883, 10.431], [6.047, 11.76, 5.983], [10.203, 0.878, 8.128], [6.088, 2.171, 9.026], [1.599, 2.809, 9.741], [10.887, 8.759, 5.359], [5.088, 1.232, 10.67]], "Si": [[11.66, 0.091, 5.426], [1.63, 9.463, 12.309], [12.667, 10.117, 0.516], [8.369, 3.151, 11.884], [7.24, 11.631, 2.34], [6.371, 7.842, 2.754], [10.772, 2.965, 12.254], [5.15, 10.793, 5.296], [10.794, 11.301, 12.679], [0.996, 1.558, 1.579], [11.645, 1.805, 1.132], [0.773, 7.967, 10.7], [3.7, 3.349, 12.442], [12.945, 10.924, 2.69], [6.231, 4.025, 5.991], [1.84, 11.552, 6.816], [6.217, 10.084, 9.596], [10.134, 3.733, 6.363], [8.598, 8.281, 3.44], [11.675, 1.683, 10.561], [9.643, 8.453, 10.761], [0.619, 1.509, 5.691], [8.099, 0.746, 1.798], [12.15, 11.185, 9.025], [4.968, 4.871, 4.231], [9.473, 6.24, 4.48], [3.583, 10.029, 6.922], [3.401, 11.431, 1.722], [0.874, 3.621, 4.723], [6.852, 1.916, 0.217], [6.885, 11.648, 11.204], [0.647, 5.637, 11.015], [3.577, 12.492, 12.565], [8.644, 5.777, 1.454], [12.794, 6.828, 6.732], [11.651, 5.136, 12.129], [2.289, 7.589, 2.774], [12.49, 11.128, 6.636], [9.205, 9.558, 12.773], [6.245, 7.088, 11.85], [2.862, 7.785, 9.611], [4.207, 7.857, 6.241], [5.572, 0.452, 11.834], [7.108, 10.481, 0.25], [1.621, 12.539, 2.851], [1.593, 5.459, 5.928], [5.223, 1.303, 8.2], [5.971, 8.629, 4.961], [10.601, 2.684, 2.959], [2.368, 0.144, 5.057], [8.555, 11.447, 5.899], [10.578, 5.081, 2.676], [4.48, 1.009, 4.353], [4.147, 6.385, 11.02], [2.276, 1.471, 12.59], [5.982, 1.678, 6.06], [1.395, 11.916, 9.16], [5.656, 8.659, 0.639], [1.033, 1.762, 10.632], [10.11, 1.384, 6.736], [8.288, 4.187, 4.936], [9.858, 6.167, 11.067], [9.621, 7.98, 1.448], [10.573, 6.032, 6.595], [8.142, 0.798, 5.687], [10.314, 12.913, 1.369], [12.345, 8.907, 5.673], [3.949, 9.812, 9.271], [8.872, 10.613, 3.784], [2.723, 11.043, 10.888], [12.296, 5.894, 1.265], [7.987, 5.426, 12.234], [11.755, 8.979, 9.723], [8.505, 2.075, 3.704], [7.399, 8.148, 10.028], [8.648, 12.525, 9.919], [0.299, 8.757, 3.502], [1.893, 3.475, 2.646], [5.086, 11.964, 3.259], [6.398, 5.466, 2.391], [4.139, 2.989, 3.091], [3.258, 6.505, 4.651], [10.878, 12.429, 10.576], [11.927, 8.142, 1.631], [11.604, 3.797, 4.596], [10.908, 11.884, 3.411], [2.52, 5.329, 12.378], [5.373, 3.535, 1.147], [3.288, 9.098, 1.113], [1.632, 5.598, 1.586]]}}, "structure_relaxed_by_dft": {"cubic_cell_side_angstrom": 12.969, "positions_angstrom": {"H": [[3.745, 1.899, 8.286], [7.236, 7.281, 8.819], [8.158, 0.399, 9.045], [9.882, 5.597, 9.639], [1.35, 0.582, 9.644], [4.362, 3.281, 11.093], [4.371, 5.307, 10.002], [5.052, 12.86, 8.613], [7.705, 10.668, 6.846], [2.638, 7.076, 8.308], [11.466, 8.296, 8.419], [6.564, 10.814, 8.316], [8.839, 11.079, 8.956], [7.281, 8.369, 5.666], [11.388, 2.353, 9.26], [4.732, 6.988, 7.372], [2.402, 5.068, 7.216], [0.183, 6.922, 8.18], [0.603, 1.634, 7.207], [6.164, 4.64, 7.354], [0.76, 5.079, 9.633], [9.932, 11.327, 6.58], [9.783, 6.858, 7.557], [8.215, 2.669, 10.419], [6.09, 11.803, 5.987], [10.324, 0.864, 8.108], [6.032, 2.092, 9.057], [1.583, 2.891, 9.816], [10.858, 8.751, 5.424], [5.09, 1.281, 10.721]], "Si": [[11.668, 0.101, 5.383], [1.599, 9.466, 12.313], [12.642, 10.118, 0.527], [8.346, 3.126, 11.841], [7.241, 11.624, 2.36], [6.36, 7.841, 2.748], [10.735, 3.01, 12.294], [5.191, 10.808, 5.331], [10.776, 11.321, 12.676], [0.985, 1.588, 1.595], [11.631, 1.862, 1.179], [0.72, 7.989, 10.696], [3.729, 3.391, 12.439], [12.942, 10.935, 2.699], [6.252, 3.999, 6.006], [1.837, 11.525, 6.778], [6.185, 10.167, 9.602], [10.187, 3.735, 6.333], [8.593, 8.276, 3.392], [11.669, 1.744, 10.594], [9.607, 8.484, 10.743], [0.639, 1.485, 5.71], [8.101, 0.759, 1.824], [12.169, 11.218, 9.018], [4.995, 4.862, 4.236], [9.483, 6.245, 4.439], [3.596, 10.014, 6.916], [3.39, 11.43, 1.726], [0.942, 3.59, 4.796], [6.852, 1.939, 0.255], [6.893, 11.667, 11.259], [0.622, 5.642, 11.01], [3.59, 12.513, 12.58], [8.677, 5.72, 1.343], [12.815, 6.809, 6.736], [11.611, 5.172, 12.128], [2.27, 7.596, 2.79], [12.48, 11.134, 6.628], [9.186, 9.56, 12.776], [6.207, 7.105, 11.78], [2.792, 7.829, 9.584], [4.246, 7.84, 6.247], [5.593, 0.486, 11.863], [7.081, 10.46, 0.279], [1.617, 12.56, 2.856], [1.655, 5.449, 5.974], [5.116, 1.316, 8.183], [5.99, 8.647, 4.951], [10.722, 2.664, 3.117], [2.395, 0.143, 5.061], [8.584, 11.426, 5.931], [10.582, 5.042, 2.694], [4.504, 1.02, 4.341], [4.092, 6.422, 10.966], [2.301, 1.512, 12.618], [5.995, 1.649, 6.07], [1.422, 11.929, 9.134], [5.622, 8.636, 0.626], [1.029, 1.806, 10.676], [10.147, 1.385, 6.727], [8.309, 4.177, 4.92], [9.839, 6.192, 11.017], [9.611, 7.937, 1.402], [10.576, 6.04, 6.577], [8.165, 0.778, 5.705], [10.318, 12.945, 1.374], [12.329, 8.897, 5.698], [3.923, 9.834, 9.283], [8.865, 10.593, 3.799], [2.704, 11.066, 10.912], [12.286, 5.879, 1.278], [7.935, 5.429, 12.142], [11.717, 9.002, 9.707], [8.564, 2.071, 3.729], [7.368, 8.217, 9.982], [8.694, 12.25, 9.876], [0.267, 8.762, 3.519], [1.896, 3.482, 2.685], [5.079, 11.953, 3.27], [6.506, 5.466, 2.414], [4.146, 2.993, 3.085], [3.283, 6.504, 4.648], [10.9, 12.482, 10.582], [11.912, 8.131, 1.642], [11.707, 4.046, 4.609], [10.898, 11.872, 3.406], [2.508, 5.356, 12.382], [5.392, 3.583, 1.163], [3.258, 9.091, 1.11], [1.626, 5.596, 1.603]]}}, "notes_on_the_results": {"known_limit": "A later test found that the cells of amorphous Si₇₅H₂₅ at 1.947 g/cm³ (a packing of 88) have partly unmixed. On average, Si is 96% of the atoms in a cell's richer half and 57% in the other, where a random mix would give about 81% and 69%. The means over the cells may therefore depend on their size, and needn't be a uniform film's. "}, "run_times": ["melt and quenches on learned NEPs in LAMMPS, and an anneal on PET-MAD-S 1.6, 6 runs (120 atoms): 5,504 to 5,695 s each on 4 vCPUs (AMD EPYC).", "r²SCAN+rVV10 relaxation in VASP, 6 runs (120 atoms): 281 to 620 s each on 16 vCPUs (AMD EPYC, Intel Xeon).", "r²SCAN response to a field in VASP, 4 runs (120 atoms): 769 to 1,935 s each on 16 vCPUs (AMD EPYC, Intel Xeon).", "r²SCAN+rVV10 force constants in VASP, 4 runs (120 atoms): 540 to 1,011 s each on 16 vCPUs (AMD EPYC).", "r²SCAN+rVV10 elastic constants in VASP, 6 runs (120 atoms): 478 to 1,326 s each on 16 vCPUs (AMD EPYC, Intel Xeon).", "HSE06 levels in VASP, 4 runs (120 atoms): 70 to 123 s each on 16 vCPUs (AMD EPYC).", "r²SCAN optical spectrum in VASP, 4 runs (120 atoms): 347 to 384 s each on 16 vCPUs (AMD EPYC, Intel Xeon)."]}